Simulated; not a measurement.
{"formula": "La2PtSi", "space_group": "P2_1/m", "property": "plasma frequency and Fermi velocity", "method": {"name": "r²SCAN", "program": "The DFT code and BoltzTraP2 26.3.1", "known_error": "In our tests on 28 metals, its plasma frequencies missed the measured ones by 13% in the median and were mostly too high, most of all in the magnets Fe and FeSn, at 1.7 and 2.6 times the measured."}, "notes": ["BoltzTraP2 interpolated the bands from 2035 irreducible k-points. The sums over the Fermi surface are at 300 K, without spin–orbit coupling. The plasma frequency is Drude's, unscreened. All electrons are taken to have one mean free path λ, which isn't calculated. Correlations that make electrons heavier are left out."], "values": {"plasma_frequency_eV": 2.4, "rms_fermi_velocity_1e5_m_per_s": 3.43, "resistivity_times_mean_free_path_1e-16_ohm_m2": 31.3, "lowest_plasma_frequency_eV": 2.1, "highest_plasma_frequency_eV": 2.54, "resistivity_times_mean_free_path_along_best_axis_1e-16_ohm_m2": 27.7, "resistivity_times_mean_free_path_along_worst_axis_1e-16_ohm_m2": 40.6}, "structure": {"cell": {"a": 5.953, "b": 4.372, "c": 8.478, "beta": 109.08}, "sites": [["La", "2e", 0.1966, 0.25, 0.4164], ["La", "2e", 0.7163, 0.25, 0.9387], ["Pt", "2e", 0.1549, 0.25, 0.7848], ["Si", "2e", 0.6422, 0.25, 0.2895]], "relaxed_in": "r²SCAN", "starting_structure": "a calculated one from the Alexandria database"}, "ground_state": {"method": "r²SCAN", "program": "dft", "energy_above_hull_meV_per_atom": 43, "magnetic_order": "none"}, "notes_on_the_results": {"notes": ["The plasma frequency is 2.54 eV along b, 2.53 at 7° from [101] and 2.10 at 14° from [10−1], with a root mean square of 2.40. On their own k-mesh, these sums have 0.49 states per eV and atom at the Fermi level.", "The resistivity times λ is 27.7 × 10⁻¹⁶ Ω m² at 11° from [101], 28.6 along b and 40.6 at 10° from [10−1], with a harmonic mean of 31.3.", "The remaining notes are on the crystal's structure and ground state.", "Another structure of this formula, one from Alexandria in space group Amm2, lies 18 meV per atom below the crystal."]}, "run_times": {"this_property": ["r²SCAN single point with band energies, 8 runs (8 atoms, 240 k-points): from 10 s (bands at 320 k-points) to 69 s (bands at 736 k-points) on 16 vCPUs, summing to 3.8 min.", "BoltzTraP2, band interpolation and Boltzmann transport, 4 runs (8 atoms, 6 bands): from 4 s (104 irreducible k-points) to 30 s (2,035 irreducible k-points) on 4 vCPUs (AMD EPYC), summing to 44 s.", "Together these used 63 vCPU-minutes."]}}